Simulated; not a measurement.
{"formula": "NiPd2O2(SeO4)", "space_group": "C2/c", "property": "effective masses", "method": {"name": "r²SCAN+U without spin–orbit coupling or phonons, as the bare bands' conductivity masses, averaged over each edge's carriers at 300 K", "program": "The DFT code and BoltzTraP2 26.3.1", "known_error": "We have no test on magnets, whose masses depend strongly on the functional and the U."}, "notes": ["A carrier's mass is the harmonic mean over directions.", "The distance to the next band is the least at one k-point, among the states within 0.1 eV of the edge.", "The moments are held in their order, which a real crystal may have lost at 300 K. Another order, even of nearly the same energy, can halve or double a heavy mass.", "These masses can depend strongly on the U, and with the same U two codes differed by a quarter in one of our tests. Real carriers in such a crystal may hop as small polarons, which are left out.", "The remaining notes are on the crystal's structure and ground state.", "In our tests on oxides of divalent Mn or Ni, the gap in r²SCAN with a U was mostly too narrow, by up to 1.8 eV.", "r²SCAN+U can choose the wrong magnetic order, or give one to a crystal that really has none."], "caution": "Some of these results are doubtful; see the notes after them.", "values": {"electron_mass_mₑ": 2.6, "electron_masses_by_direction_mₑ": {"along b": 1.7, "at 7° from c": 2.2, "at 7° from the normal to the bc plane": 9.9}, "electron_density_of_states_mass_mₑ": 4.3, "effective_density_of_conduction_states_at_300_K_per_cm3": 2.2e+20, "distance_to_the_next_conduction_band_of_its_spin_eV": 0.28, "hole_mass_mₑ": 1.8, "hole_masses_by_direction_mₑ": {"along c": 1.2, "along b": 1.3, "normal to the bc plane": 22}, "hole_density_of_states_mass_mₑ": 3.9, "effective_density_of_valence_states_at_300_K_per_cm3": 1.9e+20, "distance_to_the_next_valence_band_of_its_spin_eV": 0.03}, "structure": {"cell": {"a": 12.519, "b": 7.043, "c": 5.358, "beta": 105.96}, "sites": [["Ni", "4e", 0, 0.1075, 0.25], ["Pd", "8f", 0.2474, 0.3236, 0.2208], ["Se", "4e", 0, 0.6885, 0.25], ["O", "8f", 0.0827, 0.1321, 0.6528], ["O", "8f", 0.0858, 0.2862, 0.1046], ["O", "8f", 0.22, 0.419, 0.5767]], "relaxed_in": "r²SCAN+U (U = 2.4 eV on Ni)", "starting_structure": "a calculated one from the Alexandria database"}, "ground_state": {"method": "r²SCAN+U", "program": "dft", "energy_above_hull_meV_per_atom": 116, "magnetic_order": "antiferromagnetic"}, "notes_on_the_results": {"notes": ["HSE06 puts a band edge in another valley, so the masses may differ from these.", "The gap of these bands, 0.43 eV, is well under HSE06's, 1.00, but HSE06 can overstate the gaps of such compounds, so either may be the nearer.", "The real crystal may be a metal, without these band edges.", "The magnetic cell is twice as large as the crystal's primitive cell. That folds the bands, so the next band can be the same one, brought from another wavevector."]}, "run_times": {"this_property": ["r²SCAN+U single point with band energies, 9 runs (40 atoms, 120 k-points, spin-polarised): from 61 s (bands at 1 k-point) to 3.9 min (bands at 272 k-points) on 16 vCPUs (AMD EPYC), summing to 22 min.", "BoltzTraP2, band interpolation and Boltzmann transport (40 atoms, 18 bands, 587 irreducible k-points): 10 s on 4 vCPUs (AMD EPYC).", "Together these used 5.9 vCPU-hours."]}}